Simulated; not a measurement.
{"formula": "Cs2NbI4Br2", "space_group": "I4/mmm", "property": "refractive index and optical absorption", "method": {"name": "r²SCAN+rVV10 by independent particles, moved to HSE06's gap, without excitons, local fields, phonons or spin–orbit coupling", "program": "dft", "known_error": "We have no test on magnets, and in our tests on 54 other crystals with direct gaps over 1.2 eV, it missed the refractive index measured below the gap by 3% on average."}, "notes": ["Spin–orbit coupling, which is left out, may change the gap and this spectrum.", "The onsets share the error of HSE06's gap. In our one test on a magnet of a 4d or 5d metal HSE06's gap was about 2 eV wider than the measured one, and in 44 magnetic insulators of 3d metals it missed by 0.7 eV on average.", "The remaining notes are on the crystal's structure and ground state.", "Without a U, the gap in r²SCAN+rVV10 of a compound with moments on an open d shell can be several times too narrow.", "r²SCAN+rVV10 can choose the wrong magnetic order, or give one to a crystal that really has none."], "caution": "Some of these results are doubtful; see the notes after them.", "values": {"refractive_index_at_long_wavelengths": 2.09, "electronic_permittivity": 4.38, "refractive_index_at_589_nm": 2.26, "refractive_index_at_589_nm_by_polarisation": {"across c": 2.24, "along c": 2.3}, "birefringence_at_long_wavelengths": 0.028, "birefringence_at_589_nm": 0.065, "abbe_number": null, "onset_of_direct_absorption_at_1_per_μm_eV": 2.61, "onset_above_band_gap_eV": 1.17, "onset_of_direct_absorption_at_10_per_μm_eV": 2.79, "direct_absorption_at_589_nm_per_μm": 0.11, "efficiency_of_an_ideal_solar_cell_0.5_μm_thick_by_direct_absorption_percent": 7.6}, "structure": {"cell": {"a": 8.252, "c": 10.537}, "sites": [["Cs", "4d", 0, 0.5, 0.25], ["Nb", "2a", 0, 0, 0], ["I", "8h", 0.2436, 0.2436, 0], ["Br", "4e", 0, 0, 0.24]], "relaxed_in": "r²SCAN+rVV10", "starting_structure": "a calculated one, made by putting other elements into a structure from the Materials Project or the Crystallography Open Database and relaxing it with the learned potential PET-OMat"}, "ground_state": {"method": "r²SCAN+rVV10", "program": "dft", "energy_above_hull_meV_per_atom": 0, "magnetic_order": "antiferromagnetic"}, "notes_on_the_results": {"notes": ["Every transition is moved up by 0.97 eV, which makes the least direct gap 1.44 eV, as in HSE06. That is also its band gap.", "The transition across r²SCAN+rVV10's least direct gap is forbidden or nearly so: its Kane energy 2|p|²/m is under 0.01 eV. The first transition at that point whose mean Kane energy is 1 eV or more lies 1.96 eV higher.", "Direct absorption that is under 1 per μm, but can still matter in a thick piece, begins at the least direct gap of 1.44 eV.", "Some polarisation reaches 1 per μm at 1.70 eV, but from 1.75 to 2.51 eV none does, and only at 2.72 eV do they all. By axis, it is first reached at 2.71 eV across c and 2.52 eV along c. In between, the strongest absorption falls back to 0.00 per μm, at 1.86 eV.", "Up to 8 eV, the mean ε₂, smoothed by 0.1 eV, has peaks of 3.3 at 3.2 eV and 4.0 at 5.2 eV.", "Light of 589 nm lies above the direct gap, so the index there is the real part of a complex one, which we haven't tested and which can change fast with the wavelength. The mean index rises by 0.2575 from 656 to 486 nm, for an Abbe number of 4.9, which doesn't count, since the crystal absorbs at or near those wavelengths.", "Sunlight (AM1.5G) offers 31.2 mA/cm² above the band gap of 1.44 eV, of which a film 500 nm thick on a mirror, with no reflection at its front, absorbs 7.5. With only the radiative loss of a perfect absorber with that gap, a film's efficiency would be 7.6%. That is as uncertain as the absorption near the edge.", "The shift exceeds the gap that it corrects, so the strength of the absorption near the edge is uncertain. Where that absorption is strong, the index is uncertain too, even at long wavelengths. In a magnet one shift for all transitions is crude, and those within an ion's own shell, which colour many such crystals, are missing. If p, d or f levels of I form a band edge, spin–orbit coupling mixes them, which can brighten a weak or forbidden transition, though not one that parity forbids, and can shrink the spread between polarisations.", "The order of its spins splits polarisations that the given structure makes alike, so the spread of the onsets is unsure, and the birefringence may owe something to that order.", "A weaker band lies below the main absorption, and the onset at 1 per μm may be either's."]}, "run_times": {"this_property": ["HSE06 single point with band energies (18 atoms, 16 k-points, bands at 6 k-points, spin-polarised): 26 s on 32 vCPUs (AMD EPYC).", "r²SCAN+rVV10 single point with independent-particle optics (18 atoms, 64 k-points, 243 bands, k·p interpolation between the k-points, spin-polarised): 4.1 min on 16 vCPUs (Intel Xeon).", "r²SCAN+rVV10 single point with independent-particle optics (18 atoms, 64 k-points, 1 k-point for the optics, 35 empty bands, spin-polarised): 32 s on 16 vCPUs (AMD EPYC).", "Together these used 87 vCPU-minutes."]}}